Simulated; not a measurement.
{"formula": "CdAl2Te4", "space_group": "I-4", "property": "point defect", "of": {"defect": "Al vacancy", "site": ["Al", "2b", 0, 0, 0.5]}, "method": {"name": "r²SCAN+rVV10 supercell at one k-point, searched from several starting structures in PBEsol, corrected for its size, and set against HSE06's band edges", "program": "VASP 6.6.1, with our DFT code for the band edges and the permittivity, and pydefect 0.10.1 for the correction", "known_error": "This sort of defect wasn't checked systematically, but donors' levels deeper than 0.1 eV were 0.4 eV from measured ones on average, and anion vacancies' 0.6 eV, and localised holes were up to 0.8 eV too deep; formation energies were 0.5 eV off for Schottky and Frenkel pairs, nearly all in halides, and a like calculation of neutral oxygen vacancies was 0.8 eV off."}, "notes": ["Charges from +3 to −3 were calculated, in a supercell of 56 atoms whose images lie 12.4 Å apart. There, at one mean-value k-point, away from Γ, VASP relaxed 48 defect structures with PBEsol, and then, with r²SCAN+rVV10, the best at each charge that the defect held. A relaxation stops, often at its first step in the second functional, once it is predicted to gain under 4 meV more in the first or 8 meV in the second, and that gain is counted. One that runs out of steps may have up to 50 meV left. The size correction (after Kumagai and Oba) uses a static permittivity of 9.5 to 9.6 by axis. Of two sites it is on the one that is lowest at a charge of −3, by 0.08 eV in PBEsol. Its other charges were started only there, and on another site its levels may differ.", "The remaining notes are on the crystal's structure and ground state.", "The gap in r²SCAN+rVV10 is typically 20 to 30% too narrow, by our tests.", "With spin–orbit coupling a gap in r²SCAN+rVV10 is usually too narrow, so it needn't be nearer the real one than the gap without."], "caution": "Some of these results are doubtful; see the notes after them.", "values": {"host_band_gap_eV": 2.57, "stable_charges": [3, 2, 1, 0, -1, -2, -3], "further_charges_may_be_stable": true, "transition_levels": [{"charges": "+3/+2", "above_valence_band_eV": 0.33, "below_conduction_band_eV": 2.24}, {"charges": "+2/+1", "above_valence_band_eV": 0.53, "below_conduction_band_eV": 2.05}, {"charges": "+1/0", "above_valence_band_eV": 0.53, "below_conduction_band_eV": 2.04}, {"charges": "0/-1", "above_valence_band_eV": 0.56, "below_conduction_band_eV": 2.01}, {"charges": "-1/-2", "above_valence_band_eV": null, "below_conduction_band_eV": null}, {"charges": "-2/-3", "above_valence_band_eV": 1.75, "below_conduction_band_eV": 0.83, "kind": "hole localised at the defect"}], "formation_energy_with_fermi_level_at_valence_band_top_eV": {"+3": 0.98, "+2": 1.3, "+1": 1.83, "0": 2.36, "-1": 2.93, "-2": 4.16, "-3": 5.9}, "formation_energy_with_fermi_level_in_mid_gap_eV": 1.58, "growth_for_these_energies": {"favours_the_defect": "most", "chemical_potentials_from_elements_at_0_K_eV": {"Al": -1.42}, "in_equilibrium_with": ["elemental Te", "solid CdTe from the Materials Project"]}, "opposite_growth": {"chemical_potentials_from_elements_at_0_K_eV": {"Al": 0.0}, "in_equilibrium_with": ["elemental Al"], "adds_to_formation_energy_eV": 1.42}, "unpaired_electrons": {"+3": 0, "+2": 1, "+1": null, "0": 1, "-1": 2, "-2": 1, "-3": 0}, "capture_of_a_carrier": {"charge_before": -2, "captures": "electron", "zero_phonon_line_eV": 0.83, "relaxation_energy_eV": 0.24, "mean_phonon_energy_meV": 24, "huang_rhys_factor": 10.0, "classical_barrier_to_nonradiative_capture_eV": 0.37, "emission_peak_if_radiative_eV": 0.59, "emission_width_at_300_K_eV": 0.27}}, "structure": {"cell": {"a": 6.193, "c": 11.782}, "sites": [["Cd", "2a", 0, 0, 0], ["Al", "2b", 0, 0, 0.5], ["Al", "2c", 0, 0.5, 0.25], ["Te", "8g", 0.2261, 0.2455, 0.6378]], "relaxed_in": "r²SCAN+rVV10", "starting_structure": "a calculated one from the Materials Project"}, "ground_state": {"method": "r²SCAN+rVV10", "program": "our DFT code", "energy_above_hull_meV_per_atom": 0, "magnetic_order": "none"}, "notes_on_the_results": {"notes": ["Aligned by the mean electrostatic potential, HSE06's valence-band top lies 0.25 eV below r²SCAN+rVV10's, and its conduction-band bottom 0.12 eV above r²SCAN+rVV10's, whose gap is 2.20 eV with the supercell's settings. These values leave out spin–orbit coupling, which narrows the ground state's gap by 0.26 eV. Unless it is said below, a deep level stays put while those edges move, so its depth changes by that edge's shift.", "The level (−1/−2) isn't settled, since if the localised hole comes out too deep, it comes out too near the valence band. The crossing (−1/−3) doesn't depend on that, and lies 1.49 eV above the valence-band top. At the level (−2/−3) the hole is localised on a pair of Te that were 4.07 Å apart. Its energy is taken from the orbital that it empties, in the distorted cell with that orbital filled, since r²SCAN would spread it out, and moves with the valence-band top from r²SCAN to HSE06.", "At a charge of −3, its 4 nearest Te (at first 2.63 Å away) move about 0.2 Å inwards. At a charge of −1, with two unpaired electrons and 77% of the atoms' spin on four Te, its 4 nearest Te (at first 2.63 Å away) move by 0.1 to 0.4 Å inwards. At a charge of 0, with one unpaired electron and 78% of the atoms' spin on two Te, one Te atom nearby moves 1.4 Å towards the site, and then has 1 Al at 2.71 Å and 1 Te at 2.84 Å. At a charge of +1, with two unpaired electrons and 72% of the atoms' spin on three Te, one Te atom nearby moves 1.5 Å towards the site, and then has 1 Al at 2.77 Å and 1 Te at 2.81 Å. At a charge of +2, with one unpaired electron and 82% of the atoms' spin on four Te, one Te atom nearby moves 2.7 Å, into the empty site, and then has 3 Te at 2.87 to 2.96 Å. At a charge of −2 the defect has the localised hole. It is shared by two Te, which close from 4.07 to 3.71 Å and hold 46% and 25% of its orbital.", "At a charge of −2 the defect can capture an electron from the conduction-band bottom, which frees 0.83 eV. The atoms then move, by 5.4 amu^½ Å in mass-weighted distance, and give 0.24 eV to phonons, so the emission peaks at 0.59 eV. Of that relaxation, 0.03 eV is the correction for the cell's size, mostly for the ions' polarisation beyond it. The motion and its forces are only those within the cell. By the forces that set off that motion, the phonons' mean energy is 24 meV, and so the Huang–Rhys factor is 10. That makes the band 0.18 eV wide at half its height in the cold, and 0.27 eV at 300 K. The two states' parabolas cross 0.37 eV up, which is the classical barrier to capture without light. Any error in HSE06's gap passes into these energies. Stiff modes rule the phonons' mean energy, so the Huang–Rhys factor is a lower bound. In our tests in GaN, this method's emission peaks were 0.15 to 0.9 eV too low.", "At a charge of −1 or above, the vacancy's holes can bond the anions around it in many ways. So further starting structures brought those anions together, or moved one towards the empty site. The most promising new structures, if any, were also relaxed in r²SCAN+rVV10, and count where it finds them clearly lower. A still lower one isn't ruled out. The spin isn't settled, since with no unpaired electrons the charge of +1 lies only about 0.03 eV higher than with two.", "With the Fermi level at the conduction-band bottom, Cd on Al's site and a distant vacancy of Cd together cost 1.3 eV less, so there this vacancy may turn into such a pair.", "These numbers aren't settled, and are only for information. Counted from the valence-band top, the runs put the level (−1/−2) at 1.23 eV.", "With the Fermi level less than 0.60 eV below the conduction-band bottom its energy is below zero, so it would form until it had pushed the Fermi level back.", "The size correction reaches 1.8 eV, so the energy at a charge of −3 is less sure. The charges +2, +1, 0 and −2 are stable by 0.26 eV at most, which is within this method's error, so they may not all be stable. Its structure at a charge of +3 isn't described here, and may differ by bonds that are broken or made. Each charge's spin was chosen at a k-point that splits degenerate levels, and in PBEsol unless another came close there, so a higher one may be the true one. At a charge of +2 it has in effect become Te on Al's site beside a vacancy of Te. No barrier to that change was calculated, so a plain vacancy may persist, with other levels. Only the nearest neighbours are listed, so longer bonds may be left out. HSE06 often makes so wide a gap too narrow, by a few tenths of an eV or, in the widest, by over 2 eV, so levels may lie further from one edge or both than is given, and one just inside the true gap may be missed. The edges' error also passes into the formation energies of charged states, and of those with a shallow or localised carrier."]}, "run_times": {"this_property": ["Our DFT code, r²SCAN single point, 2 runs (7 atoms): 9 s (4×4×4 k-mesh) and 17 s (200 k-points) on 4 vCPUs (AMD EPYC).", "Our DFT code, r²SCAN single point with band energies, 2 runs (7 atoms, 4×4×4 k-mesh): 11 s (bands at 26 k-points) and 18 s (bands at 62 k-points) on 4 vCPUs (AMD EPYC).", "Our DFT code, HSE06 single point with band energies (7 atoms, 4×4×4 k-mesh, bands at 2 k-points): 56 s on 16 vCPUs (AMD EPYC).", "Our DFT code, r²SCAN single point with band energies (7 atoms, 75 k-points, bands at 4 k-points): 9 s on 4 vCPUs (Intel Xeon 6975P-C).", "Our DFT code, r²SCAN DFPT Γ-point phonons, permittivity and Born charges with their ground state (7 atoms, 75 k-points, 7×7×7 k-mesh for the density and further k-points of its own for the field's response): 2.2 min on 4 vCPUs (AMD EPYC 9R45).", "pydefect, finite-size charge corrections, 59 runs: 1 to 4 s each on 4 vCPUs, summing to 2.4 min.", "Its runs, timed or not, include those on the perfect crystal, and any on an element, but not those behind its hull of competing phases."]}}